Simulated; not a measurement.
{"formula": "C14H18N2OS", "space_group": "P-1", "property": "Bader charges", "method": {"name": "r²SCAN+rVV10, with Bader's analysis of the density", "program": "our DFT code", "known_error": "In our tests on over 100 crystals, our DFT code's and VASP's mean charges of an element differed by 0.01 e in the median, and by about 0.3 e at most, in perchlorates, where our DFT code's match a calculation with all the electrons."}, "notes": ["Sites are numbered by element in the order of the structure's list, and are given only where an element's atoms differ by 0.05 e or more.", "A Bader charge is not an oxidation state: in a salt it's usually smaller, and in an alloy it also counts how the atoms share the space.", "Our own script averages the atoms' charges, and gives any maximum of the density on a bond between two like atoms of a non-metal or metalloid to those atoms.", "The remaining notes are on the crystal's structure and ground state.", "In a crystal of molecules, the gap in r²SCAN+rVV10 was typically 35 to 45% narrower than by G₀W₀ in our tests."], "values": {"mean_charges_e": {"C": 0.18, "H": 0.07, "O": -1.22, "N": -1.33, "S": -0.01}, "charges_of_unlike_sites_e": {"C1": 0.02, "C2": -0.02, "C3": 0.02, "C4": -0.03, "C5": -0.04, "C6": 0.02, "C7": -0.04, "C8": 0.01, "C9": 1.46, "C10": 0.37, "C11": -0.01, "C12": 0.02, "C13": 0.03, "C14": 0.74, "H1": 0.07, "H2": 0.02, "H3": 0.47, "H4": 0.01, "H5": -0.01, "H6": 0.05, "H7": 0.0, "H8": 0.02, "H9": -0.01, "H10": 0.02, "H11": 0.07, "H12": 0.0, "H13": 0.05, "H14": 0.06, "H15": 0.51, "H16": 0.0, "H17": -0.01, "H18": 0.0}, "mean_basin_volumes_Å3": {"C": 9.1, "H": 6.3, "O": 17.8, "N": 13.3, "S": 31.2}}, "structure": {"cell": {"a": 6.631, "b": 8.948, "c": 12.283, "alpha": 99.47, "beta": 105.21, "gamma": 109.31}, "sites": [["C", "2i", 0.0095, 0.361, 0.1905], ["C", "2i", 0.0298, 0.125, 0.4133], ["C", "2i", 0.067, 0.2695, 0.0944], ["C", "2i", 0.0942, 0.8656, 0.2887], ["C", "2i", 0.1232, 0.1345, 0.7355], ["C", "2i", 0.1464, 0.8705, 0.994], ["C", "2i", 0.1541, 1.0045, 0.6729], ["C", "2i", 0.17, 0.5731, 0.8627], ["C", "2i", 0.2193, 0.5004, 0.2775], ["C", "2i", 0.2463, 0.1254, 0.4351], ["C", "2i", 0.2787, -0.0049, 0.3735], ["C", "2i", 0.3309, 0.8102, 0.0449], ["C", "2i", 0.3841, 0.7149, 0.949], ["C", "2i", 0.3797, 0.6484, 0.4903], ["H", "2i", 0.0051, 0.2249, 0.4636], ["H", "2i", 0.0626, 0.725, 0.7624], ["H", "2i", 0.0684, 0.4658, 0.4031], ["H", "2i", 0.104, 0.9306, 0.0646], ["H", "2i", 0.0989, 0.4849, 0.9087], ["H", "2i", 0.1211, 0.7651, 0.241], ["H", "2i", 0.1464, 0.3575, 0.0507], ["H", "2i", 0.1934, 0.2232, 0.1342], ["H", "2i", 0.2108, 0.9642, 0.9503], ["H", "2i", 0.2103, 0.5072, 0.7936], ["H", "2i", 0.2679, 0.2357, 0.8016], ["H", "2i", 0.276, 0.7292, 0.0987], ["H", "2i", 0.3218, 1.0019, 0.6916], ["H", "2i", 0.4479, -0.0043, 0.3934], ["H", "2i", 0.4247, 0.2864, 0.6073], ["H", "2i", 0.4595, 0.7972, 0.9005], ["H", "2i", 0.4847, 0.9147, 0.1037], ["H", "2i", 0.5098, 0.6668, 0.9871], ["O", "2i", 0.3784, 0.5814, 0.2505], ["N", "2i", 0.2143, 0.5323, 0.3904], ["N", "2i", 0.4322, 0.2558, 0.5246], ["S", "2i", 0.3372, 0.654, 0.6194]], "relaxed_in": "r²SCAN+rVV10", "starting_structure": "a measured one from the Crystallography Open Database"}, "ground_state": {"method": "r²SCAN+rVV10", "program": "our DFT code", "energy_above_hull_meV_per_atom": 126, "magnetic_order": "none"}, "notes_on_the_results": {"notes": ["The remaining notes are on the crystal's structure and ground state.", "Its volume ends 7% smaller than in the measured structure from which it began. The calculation leaves out thermal and zero-point expansion."]}, "run_times": {"this_property": ["Our DFT code, r²SCAN+rVV10 single point with Bader charges (72 atoms, 72 k-points): 52 s on 16 vCPUs (Intel Xeon)."]}}